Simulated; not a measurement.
{"formula": "Si2ON2", "space_group": "Cmc2_1", "property": "point defect", "of": {"defect": "F on O's site"}, "method": {"name": "HSE06 supercell at one k-point, with the atoms relaxed from where r²SCAN left them after a search in PBEsol, and corrected for its size, with r²SCAN's changes of energy in a larger supercell of 160 atoms", "program": "VASP 6.6.1, with our DFT code for the band gap and the permittivities, and pydefect 0.10.1 for the correction", "known_error": "Twenty donors' levels were 0.13 eV from measured ones on average, but the eight deeper than 0.1 eV were 0.3 off and the worst 1.2; those tests had no larger supercell and no relaxation in the hybrid."}, "notes": ["Charges from +1 to −3 were calculated, in a supercell of 80 atoms whose images lie 10.5 Å apart. There, at one mean-value k-point, away from Γ, VASP relaxed 16 defect structures with PBEsol, and then, with r²SCAN, the best at each charge that the defect held. A relaxation stops, often at its first step in the second functional, once it is predicted to gain under 4 meV more in the first or 8 meV in the second, and that gain is counted. One that runs out of steps may have up to 50 meV left. The size correction (after Kumagai and Oba) uses a static permittivity of 5.3 to 6.4 by axis.", "The study in r²SCAN has these doubts. A charge more negative than −1 would be unusual for this defect, and isn't counted. Its last electrons may be trapped on the host's atoms beside it. Whether a charge more negative than −1 is stable isn't known, since that turns on an energy that this method can't give. The hybrid started only from its structures, so a level beside a charge of −2 isn't settled here either.", "Only the nearest neighbours are listed, so longer bonds may be left out.", "The remaining notes are on the crystal's structure and ground state.", "The gap in r²SCAN is typically 20 to 30% too narrow, by our tests."], "caution": "Some of these results are doubtful; see the notes after them.", "structure": {"cell": {"a": 8.885, "b": 5.501, "c": 4.856}, "sites": [["Si", "8b", 0.1768, 0.1506, 0], ["O", "4a", 0, 0.2108, 0.0513], ["N", "8b", 0.2183, 0.1241, 0.6552]], "relaxed_in": "r²SCAN", "starting_structure": "a measured one from the Crystallography Open Database"}, "values": {"host_band_gap_eV": 6.59, "stable_charges": [1, -1], "further_charges_may_be_stable": true, "transition_levels": [{"charges": "+1/-1", "above_valence_band_eV": 3.92, "below_conduction_band_eV": 2.67}]}, "ground_state": {"method": "r²SCAN", "program": "our DFT code", "energy_above_hull_meV_per_atom": 0, "magnetic_order": "none"}, "notes_on_the_results": {"notes": ["VASP then relaxed the perfect cell and five of the defect's structures in HSE06, on the same lattice. The perfect cell's atoms moved by up to 0.03 Å, which gained 0.02 eV, and the defect's structures were given the same moves beforehand. The valence-band top is the perfect cell's highest level, moved by r²SCAN's step from its k-point to the true top. The gap of 6.59 eV is HSE06's by our DFT code on r²SCAN's structure, less the 0.02 eV by which relaxing narrowed it at the cell's k-point.", "With r²SCAN, VASP also relaxed the states that are stable or nearly so in a larger supercell, of 160 atoms whose images lie 13.2 Å apart, and corrected them likewise. That changed their energies by −0.02 eV at +1, −0.01 eV at 0, −0.01 eV at −1 and −0.03 eV at −2. HSE06 wasn't run in that cell, and its energies at those charges are given the same changes.", "As the Fermi level rises through the gap, the defect's charge seems to go from +1 to −1, then −2. (+1/−1) lies 3.92 eV above the valence-band top and 2.67 eV below the conduction-band bottom. It takes more than one electron at once (negative U), and there the charge 0 lies 0.60 eV higher. (−1/−2) isn't settled, and came out 6.42 eV above the valence-band top and 0.17 eV below the conduction-band bottom.", "Counting from the valence-band top, the study from r²SCAN's energies, in HSE06's gap of 6.61 eV on r²SCAN's structure, has (+1/−1) at 3.90 eV; (−1/−2) at 6.40 eV. Not all of that study's levels are settled.", "At a charge of +1, it has 2 Si at 1.79 Å, where O had 2 Si at 1.62 Å. At a charge of −1, it has 2 Si at 1.97 to 2.02 Å, where O had 2 Si at 1.62 Å, and lies 1.5 Å off the site. At a charge of −2, with one unpaired electron and 53% of the atoms' spin on two Si and one N, it has 1 Si at 1.78 Å, where O had 2 Si at 1.62 Å, and lies 1.6 Å off the site.", "At a charge of −3 it can rearrange, but the best such structure that was found misses being stable by 0.34 eV where it comes nearest: it has 1 Si at 1.80 Å, where O had 2 Si at 1.62 Å, and lies 1.6 Å off the site, and one O atom has moved 1.1 Å away from the defect's site.", "The defect's own relaxation in HSE06 gained 0.01 eV at +1, 0.01 eV at 0, 0.01 eV at −1, 0.01 eV at −2 and 0.02 eV at −3.", "The following capture's numbers are only for information, and aren't settled, since one of its two states isn't counted as stable. At a charge of −2 the defect can capture a hole from the valence-band top, which frees 6.42 eV. The atoms then move, by 2.4 amu^½ Å in mass-weighted distance, and give 0.85 eV to phonons, so the emission peaks at 5.56 eV. Of that relaxation, 0.27 eV is the correction for the cell's size, mostly for the ions' polarisation beyond it. The motion and its forces are only those within the cell. By the forces that set off that motion, the phonons' mean energy is 99 meV, and so the Huang–Rhys factor is 8.6. That makes the band 0.68 eV wide at half its height in the cold, and 0.70 eV at 300 K. The two states' parabolas cross 9.1 eV up, which is the classical barrier to capture without light. Any error in HSE06's gap passes into these energies.", "That near the conduction-band bottom, and at so high a charge, (−1/−2) may not lie in the gap at all, given the error of the correction for the cell's size.", "HSE06 often makes so wide a gap too narrow, by a few tenths of an eV or, in the widest, by over 2 eV, so levels may lie further from one edge or both than is given, and one just inside the true gap may be missed."]}, "run_times": {"this_property": ["Our DFT code, r²SCAN single point (10 atoms, 72 k-points): 4 s on 4 vCPUs (AMD EPYC).", "Our DFT code, HSE06 single point with band energies (10 atoms, 60 k-points, bands at 2 k-points): 28 s on 16 vCPUs (AMD EPYC).", "Our DFT code, r²SCAN single point with band energies (10 atoms, 180 k-points, bands at 4 k-points): 5 s on 4 vCPUs (AMD EPYC).", "Our DFT code, r²SCAN DFPT Γ-point phonons, permittivity and Born charges with their ground state (10 atoms, 72 k-points, further k-points of its own for the field's response): 14 s on 16 vCPUs (AMD EPYC).", "pydefect, finite-size charge corrections, 26 runs: 2 to 3 s each on 4 vCPUs, summing to 53 s.", "Its runs, timed or not, include those on the perfect crystal, and the semilocal search for the defect's structures."]}}